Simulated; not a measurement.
{"material": "amorphous B₀.₈Si₀.₂O₀.₆₄N₀.₆₄ on GaAs", "family": "amorphous insulators on silicon, germanium and other cubic channels", "design": {"channel": "GaAs", "host": "B", "guest": "Si", "share": 0.2, "nitrogen": 0.5}, "what": "one periodic stack of amorphous B₀.₈Si₀.₂O₀.₆₄N₀.₆₄ and GaAs(001), with two interfaces", "formula": "Ga48As40B64N56O56Si16", "method": "A stack is periodic, with two abrupt interfaces on GaAs(001), and has no native oxide, interlayer, hydrogen or fixed charge. Both of the channel's faces end in Ga. The insulator has just enough extra anions to take the electrons of the faces' cut bonds. The insulator was melted and quenched between the faces by the learned potential PET-MAD, with every mass set to 25 u, under restraints that keep the channel whole, its back bonds free of anions, the anions apart and the film unpolarised. Then r²SCAN relaxed it for up to about eight steps at one k-point, with the channel's inner planes held, and lined up the two sides by the potentials at their atoms. The insulator's edges are medians over 6 cells of the glass alone, which PET-MAD quenched and r²SCAN relaxed. They are from PBE0 with 1/ε∞ of exact exchange, in one snapshot of PET-MAD's zero-point and 300 K vibrations. The channel's edges are HSE06's at r²SCAN's lattice, with the valence edge raised as spin–orbit coupling raises r²SCAN's. The code is our DFT code, but for the channel's lattice and spin–orbit shift and the glass's ε∞, which are VASP's.", "check_against_measurements": {"summary": "This method failed its check, against internal photoemission from one group on 12 channels and photoemission from seven groups on silicon. Between channels, a change in the insulator's conduction edge over the channel's valence edge was 0.68 eV off (root mean square), where 0.5 was allowed and predicting no change gives 0.70. A change of insulator was 0.69 eV off for electrons, against 0.64, and 0.87 for holes, against 0.92. Without silica, both were about twice as far off as predicting no change. Against internal photoemission, the conduction edges of insulators other than silica lay 0.5 eV too low on silicon, on average, and 0.5 eV too high on germanium. Barriers for holes were 0.7 eV too high on average, and Al₂O₃'s and HfO₂'s on silicon 0.9 to 2.3 eV too high. Nine of the alloy channels weren't compared, SiGe among them. The channel's gap, which the barrier for electrons subtracts, is unchecked, as are the density, the permittivity and the bonds.", "properties": {}}, "caveats": ["The potential feels no long-range field, and it sets where the ions near the interface end up, and so the interface's dipole. Melting eight pairs again in r²SCAN moved their mean barriers by up to 0.7 eV, and the standard errors leave that out.", "A stack has a gap if r²SCAN gives it over 0.3 eV at its one k-point. The others are averaged in, and the mean is unsound if they are the majority.", "By our own rule, a cell is partly crystallised if its cations' strongest Bragg peak is over half a perfect crystal's. Glassy ones have 0.15 to 0.4 of it, and some lie between.", "The hybrid's gaps of these glasses can miss those of real films by about 2 eV either way. Silica's is 9.9 eV against a measured 8.9 (Afanas'ev and Stesmans, 2000)."], "this_stack": {"electron_barrier_ev": null, "hole_barrier_ev": null, "r2scan_gap_at_one_k_point_ev": 0.049}, "mean_of_all_stacks": {"electron_barrier_ev": null, "hole_barrier_ev": null, "percent_with_a_gap": 20.0}, "partly_crystallised": false, "strongest_bragg_peak_of_the_cations": 0.121, "mean_atom_of_the_channel_faces": {"bonds_to_insulator_anions": 1.625, "bonds_to_insulator_cations": 0.125, "bonds_along_the_face": 0.25, "share_with_under_four_bonds": 0.125}, "largest_force_left_ev_angstrom": 0.083, "quench_ps": 13.8, "structure_from_learned_potential": {"lattice_angstrom": [[11.336, 0.0, 0.0], [0.0, 11.336, 0.0], [0.0, 0.0, 34.858]], "sites_fractional": [["Ga", 0.0749, 0.0309, 0.4083], ["Ga", 0.2006, 0.2023, 0.393], ["Ga", 0.9889, 0.4869, 0.412], ["Ga", 0.258, 0.7588, 0.4006], ["Ga", 0.4796, 0.9729, 0.4041], ["Ga", 0.7912, 0.276, 0.4053], ["Ga", 0.5255, 0.5113, 0.4061], ["Ga", 0.7208, 0.7258, 0.4177], ["As", 0.1205, 0.3794, 0.3663], ["As", 0.3805, 0.1259, 0.3651], ["As", 0.1357, 0.8835, 0.3612], ["As", 0.3697, 0.6088, 0.3654], ["As", 0.6431, 0.3834, 0.3643], ["As", 0.8924, 0.1198, 0.3704], ["As", 0.6362, 0.8745, 0.3686], ["As", 0.8732, 0.6301, 0.372], ["Ga", 0.9978, 0.2487, 0.3259], ["Ga", 0.2574, 0.0055, 0.3218], ["Ga", 0.9975, 0.751, 0.3274], ["Ga", 0.2462, 0.4969, 0.3242], ["Ga", 0.5097, 0.2577, 0.3261], ["Ga", 0.7548, 0.004, 0.3279], ["Ga", 0.5014, 0.7482, 0.3283], ["Ga", 0.7587, 0.5109, 0.3252], ["As", 0.125, 0.125, 0.2846], ["As", 0.375, 0.375, 0.2846], ["As", 0.125, 0.625, 0.2846], ["As", 0.375, 0.875, 0.2846], ["As", 0.625, 0.125, 0.2846], ["As", 0.875, 0.375, 0.2846], ["As", 0.625, 0.625, 0.2846], ["As", 0.875, 0.875, 0.2846], ["Ga", 0.0, 0.0, 0.2439], ["Ga", 0.25, 0.25, 0.2439], ["Ga", 0.0, 0.5, 0.2439], ["Ga", 0.25, 0.75, 0.2439], ["Ga", 0.5, 0.0, 0.2439], ["Ga", 0.75, 0.25, 0.2439], ["Ga", 0.5, 0.5, 0.2439], ["Ga", 0.75, 0.75, 0.2439], ["As", 0.125, 0.375, 0.2033], ["As", 0.375, 0.125, 0.2033], ["As", 0.125, 0.875, 0.2033], ["As", 0.375, 0.625, 0.2033], ["As", 0.625, 0.375, 0.2033], ["As", 0.875, 0.125, 0.2033], ["As", 0.625, 0.875, 0.2033], ["As", 0.875, 0.625, 0.2033], ["Ga", 0.0, 0.25, 0.1626], ["Ga", 0.25, 0.0, 0.1626], ["Ga", 0.0, 0.75, 0.1626], ["Ga", 0.25, 0.5, 0.1626], ["Ga", 0.5, 0.25, 0.1626], ["Ga", 0.75, 0.0, 0.1626], ["Ga", 0.5, 0.75, 0.1626], ["Ga", 0.75, 0.5, 0.1626], ["As", 0.125, 0.125, 0.122], ["As", 0.375, 0.375, 0.122], ["As", 0.125, 0.625, 0.122], ["As", 0.375, 0.875, 0.122], ["As", 0.625, 0.125, 0.122], ["As", 0.875, 0.375, 0.122], ["As", 0.625, 0.625, 0.122], ["As", 0.875, 0.875, 0.122], ["Ga", 0.9993, 0.9993, 0.0806], ["Ga", 0.2511, 0.2485, 0.0821], ["Ga", 0.0016, 0.5088, 0.0792], ["Ga", 0.2493, 0.7514, 0.0797], ["Ga", 0.5078, 0.9937, 0.079], ["Ga", 0.7504, 0.2476, 0.0819], ["Ga", 0.5029, 0.5033, 0.0815], ["Ga", 0.7533, 0.7482, 0.0788], ["As", 0.1348, 0.3812, 0.0415], ["As", 0.3821, 0.1294, 0.0411], ["As", 0.122, 0.8743, 0.0387], ["As", 0.3762, 0.6234, 0.0379], ["As", 0.6338, 0.3805, 0.0427], ["As", 0.8748, 0.1262, 0.0413], ["As", 0.6394, 0.876, 0.0357], ["As", 0.8858, 0.6361, 0.0352], ["Ga", 0.994, 0.2654, 0.0049], ["Ga", 0.2293, 0.0277, 0.0053], ["Ga", 0.9952, 0.7801, 0.9872], ["Ga", 0.3198, 0.4331, 0.0084], ["Ga", 0.486, 0.2828, 0.0037], ["Ga", 0.7847, 0.9981, 0.9919], ["Ga", 0.5221, 0.7299, 0.9995], ["Ga", 0.787, 0.472, 0.0016], ["B", 0.0418, 0.1947, 0.8493], ["B", 0.8075, 0.117, 0.6694], ["B", 0.4554, 0.3826, 0.8379], ["B", 0.2643, 0.1825, 0.5651], ["N", 0.5255, 0.2364, 0.5747], ["B", 0.1642, 0.8704, 0.4673], ["N", 0.0645, 0.7722, 0.6028], ["B", 0.0365, 0.8665, 0.7862], ["Si", 0.8373, 0.1417, 0.8198], ["B", 0.3584, 0.9218, 0.9379], ["N", 0.1346, 0.7779, 0.7019], ["O", 0.2629, 0.7925, 0.6297], ["B", 0.7034, 0.0879, 0.4501], ["O", 0.0956, 0.6966, 0.9529], ["B", 0.908, 0.5532, 0.5375], ["N", 0.0678, 0.4396, 0.7907], ["B", 0.489, 0.7469, 0.4408], ["N", 0.6858, 0.5099, 0.775], ["O", 0.8556, 0.656, 0.524], ["B", 0.4626, 0.1527, 0.599], ["B", 0.7776, 0.4841, 0.6952], ["N", 0.4733, 0.2544, 0.8292], ["B", 0.7609, 0.2878, 0.7051], ["O", 0.1194, 0.2871, 0.8421], ["B", 0.3307, 0.9376, 0.5122], ["O", 0.5396, 0.4575, 0.8241], ["N", 0.4977, 0.2059, 0.4942], ["N", 0.1234, 0.3811, 0.5676], ["N", 0.0754, 0.378, 0.7212], ["B", 0.1393, 0.266, 0.7333], ["O", 0.7731, 0.563, 0.4686], ["N", 0.5987, 0.6635, 0.8167], ["B", 0.4492, 0.4477, 0.4804], ["N", 0.7003, 0.3979, 0.7119], ["O", 0.6913, 0.924, 0.7372], ["B", 0.6596, 0.4067, 0.7518], ["N", 0.0689, 0.0679, 0.8475], ["B", 0.281, 0.2666, 0.679], ["N", 0.7993, 0.7891, 0.6933], ["N", 0.5839, 0.667, 0.9539], ["O", 0.9048, 0.451, 0.5157], ["N", 0.6772, 0.0683, 0.9583], ["N", 0.7328, 0.3212, 0.5946], ["O", 0.6057, 0.8708, 0.7978], ["O", 0.7623, 0.0083, 0.6662], ["O", 0.2762, 0.9798, 0.9576], ["B", 0.1938, 0.7687, 0.5985], ["B", 0.4446, 0.0989, 0.6635], ["N", 0.9184, 0.9185, 0.9687], ["O", 0.5375, 0.4706, 0.9286], ["O", 0.8919, 0.6594, 0.6447], ["N", 0.3422, 0.1198, 0.5911], ["B", 0.1152, 0.141, 0.9456], ["O", 0.339, 0.0541, 0.4999], ["Si", 0.233, 0.509, 0.6494], ["O", 0.3299, 0.1832, 0.8798], ["B", 0.0645, 0.4795, 0.5873], ["N", 0.1458, 0.2368, 0.7761], ["N", 0.1405, 0.161, 0.5672], ["O", 0.5758, 0.0758, 0.7748], ["B", 0.8835, 0.3502, 0.8596], ["O", 0.7111, 0.2027, 0.8173], ["N", 0.7239, 0.7249, 0.761], ["O", 0.0317, 0.0717, 0.9288], ["N", 0.4986, 0.4249, 0.5203], ["B", 0.3604, 0.9692, 0.8634], ["N", 0.5397, 0.2632, 0.9529], ["O", 0.4074, 0.8238, 0.4205], ["O", 0.0314, 0.9774, 0.5841], ["N", 0.0296, 0.854, 0.8279], ["N", 0.5095, 0.4024, 0.4486], ["O", 0.3353, 0.5497, 0.6177], ["N", 0.2442, 0.6132, 0.685], ["B", 0.6068, 0.5389, 0.806], ["B", 0.522, 0.8465, 0.507], ["N", 0.156, 0.7643, 0.4436], ["B", 0.2938, 0.2483, 0.9101], ["B", 0.4122, 0.1658, 0.8512], ["O", 0.8977, 0.4629, 0.6905], ["N", 0.0513, 0.1432, 0.7238], ["Si", 0.263, 0.7668, 0.6757], ["B", 0.8464, 0.2923, 0.5898], ["O", 0.1867, 0.2167, 0.9258], ["Si", 0.0754, 0.1024, 0.7718], ["O", 0.4897, 0.7638, 0.4797], ["B", 0.7373, 0.8151, 0.7316], ["O", 0.2852, 0.5049, 0.5449], ["O", 0.4826, 0.9034, 0.7455], ["O", 0.9784, 0.5245, 0.9214], ["N", 0.7442, 0.5119, 0.9498], ["N", 0.1909, 0.6435, 0.5013], ["O", 0.4323, 0.8332, 0.9528], ["O", 0.1188, 0.1473, 0.9856], ["Si", 0.5989, 0.2882, 0.4662], ["B", 0.9524, 0.3736, 0.7108], ["O", 0.1188, 0.9742, 0.4557], ["O", 0.5788, 0.0996, 0.9057], ["B", 0.9889, 0.6641, 0.7591], ["B", 0.1131, 0.3249, 0.8041], ["B", 0.4424, 0.9253, 0.7108], ["N", 0.7717, 0.7716, 0.4685], ["N", 0.7407, 0.9881, 0.462], ["B", 0.5898, 0.9494, 0.7648], ["B", 0.238, 0.3869, 0.553], ["N", 0.9682, 0.5527, 0.574], ["Si", 0.4558, 0.2844, 0.5334], ["B", 0.082, 0.47, 0.7504], ["Si", 0.8214, 0.4286, 0.4777], ["B", 0.9975, 0.8791, 0.6048], ["O", 0.8331, 0.0066, 0.8367], ["O", 0.3613, 0.435, 0.8571], ["B", 0.9322, 0.1855, 0.7425], ["B", 0.9626, 0.9697, 0.9335], ["N", 0.8844, 0.3786, 0.4365], ["B", 0.7987, 0.666, 0.4886], ["N", 0.3311, 0.1603, 0.6609], ["B", 0.1071, 0.0639, 0.5928], ["O", 0.3829, 0.9481, 0.9006], ["B", 0.2237, 0.7472, 0.5242], ["N", 0.9863, 0.9446, 0.6965], ["B", 0.1491, 0.6521, 0.711], ["N", 0.258, 0.7273, 0.565], ["B", 0.3112, 0.4505, 0.8939], ["B", 0.9996, 0.0693, 0.6938], ["N", 0.9515, 0.2581, 0.5844], ["Si", 0.8668, 0.4373, 0.9342], ["O", 0.0889, 0.5561, 0.4471], ["B", 0.2769, 0.1108, 0.6275], ["B", 0.2707, 0.5503, 0.5062], ["O", 0.5169, 0.1136, 0.6314], ["N", 0.494, 0.7257, 0.8813], ["O", 0.6356, 0.8806, 0.5114], ["B", 0.5417, 0.6951, 0.8498], ["B", 0.7209, 0.8813, 0.4816], ["O", 0.9297, 0.1301, 0.6671], ["O", 0.27, 0.9086, 0.8456], ["B", 0.0425, 0.8453, 0.7184], ["B", 0.1402, 0.6531, 0.4619], ["B", 0.7752, 0.6075, 0.7699], ["N", 0.1026, 0.5295, 0.6239], ["Si", 0.5386, 0.775, 0.9233], ["O", 0.2638, 0.3701, 0.6576], ["B", 0.6327, 0.0047, 0.9253], ["B", 0.0668, 0.2651, 0.5719], ["Si", 0.1499, 0.9543, 0.8276], ["O", 0.6294, 0.8876, 0.9178], ["O", 0.8956, 0.8833, 0.625], ["N", 0.8754, 0.2797, 0.7238], ["B", 0.8111, 0.6793, 0.6739], ["N", 0.2278, 0.8617, 0.5056], ["N", 0.6719, 0.1959, 0.4356], ["N", 0.3091, 0.2867, 0.5448], ["O", 0.4223, 0.0485, 0.8417], ["N", 0.5649, 0.6642, 0.4223], ["O", 0.7323, 0.2084, 0.6777], ["O", 0.8428, 0.3574, 0.8971], ["O", 0.3681, 0.8447, 0.6921], ["O", 0.7099, 0.3457, 0.4906], ["O", 0.9367, 0.9166, 0.8988], ["B", 0.5082, 0.5223, 0.5429], ["N", 0.901, 0.3675, 0.9766], ["B", 0.9491, 0.4878, 0.8035], ["O", 0.1662, 0.0621, 0.6277], ["O", 0.2509, 0.2564, 0.7158], ["Si", 0.8612, 0.9045, 0.6698], ["B", 0.4827, 0.362, 0.9323], ["Si", 0.9972, 0.6393, 0.6147], ["N", 0.222, 0.5278, 0.9062], ["O", 0.7365, 0.5905, 0.6846], ["B", 0.6326, 0.2778, 0.5862], ["N", 0.0803, 0.5959, 0.7397], ["N", 0.9197, 0.226, 0.85], ["O", 0.5961, 0.3103, 0.7642], ["Si", 0.5841, 0.2025, 0.7954], ["N", 0.4917, 0.6179, 0.5625], ["B", 0.6428, 0.76, 0.7915], ["Si", 0.3506, 0.6132, 0.577], ["O", 0.486, 0.0347, 0.4521], ["N", 0.8998, 0.5902, 0.778], ["Si", 0.955, 0.9584, 0.855], ["B", 0.6248, 0.5465, 0.9436], ["B", 0.4409, 0.0961, 0.4815], ["O", 0.4777, 0.0246, 0.6908], ["N", 0.3598, 0.3551, 0.9208], ["N", 0.9204, 0.1263, 0.7775], ["N", 0.994, 0.7956, 0.755], ["Si", 0.1065, 0.5813, 0.9263], ["N", 0.1275, 0.9639, 0.7781], ["O", 0.3426, 0.5078, 0.478], ["B", 0.6006, 0.1604, 0.9411], ["O", 0.4333, 0.895, 0.529], ["N", 0.8882, 0.4413, 0.8336]]}, "structure_after_r2scan": {"lattice_angstrom": [[11.336, 0.0, 0.0], [0.0, 11.336, 0.0], [0.0, 0.0, 34.858]], "sites_fractional": [["Ga", 0.0666, 0.0284, 0.4094], ["Ga", 0.1932, 0.1981, 0.3946], ["Ga", 0.9742, 0.4776, 0.4117], ["Ga", 0.2481, 0.7562, 0.401], ["Ga", 0.4714, 0.9694, 0.4046], ["Ga", 0.7728, 0.2675, 0.405], ["Ga", 0.5126, 0.5014, 0.4067], ["Ga", 0.7106, 0.7237, 0.4139], ["As", 0.114, 0.3756, 0.3667], ["As", 0.3756, 0.1246, 0.3657], ["As", 0.1282, 0.8826, 0.3609], ["As", 0.3624, 0.6108, 0.3643], ["As", 0.6324, 0.3808, 0.3635], ["As", 0.8841, 0.1154, 0.3706], ["As", 0.627, 0.8739, 0.3673], ["As", 0.8666, 0.6269, 0.3713], ["Ga", 0.9938, 0.2441, 0.3263], ["Ga", 0.2545, 0.0033, 0.3226], ["Ga", 0.9939, 0.7468, 0.3275], ["Ga", 0.2415, 0.4905, 0.3243], ["Ga", 0.504, 0.2522, 0.3259], ["Ga", 0.7522, 0.0014, 0.3277], ["Ga", 0.497, 0.7467, 0.3275], ["Ga", 0.7551, 0.5073, 0.3254], ["As", 0.125, 0.125, 0.2846], ["As", 0.375, 0.375, 0.2846], ["As", 0.125, 0.625, 0.2846], ["As", 0.375, 0.875, 0.2846], ["As", 0.625, 0.125, 0.2846], ["As", 0.875, 0.375, 0.2846], ["As", 0.625, 0.625, 0.2846], ["As", 0.875, 0.875, 0.2846], ["Ga", 0.0, 0.0, 0.2439], ["Ga", 0.25, 0.25, 0.2439], ["Ga", 0.0, 0.5, 0.2439], ["Ga", 0.25, 0.75, 0.2439], ["Ga", 0.5, 0.0, 0.2439], ["Ga", 0.75, 0.25, 0.2439], ["Ga", 0.5, 0.5, 0.2439], ["Ga", 0.75, 0.75, 0.2439], ["As", 0.125, 0.375, 0.2033], ["As", 0.375, 0.125, 0.2033], ["As", 0.125, 0.875, 0.2033], ["As", 0.375, 0.625, 0.2033], ["As", 0.625, 0.375, 0.2033], ["As", 0.875, 0.125, 0.2033], ["As", 0.625, 0.875, 0.2033], ["As", 0.875, 0.625, 0.2033], ["Ga", 0.0, 0.25, 0.1626], ["Ga", 0.25, 0.0, 0.1626], ["Ga", 0.0, 0.75, 0.1626], ["Ga", 0.25, 0.5, 0.1626], ["Ga", 0.5, 0.25, 0.1626], ["Ga", 0.75, 0.0, 0.1626], ["Ga", 0.5, 0.75, 0.1626], ["Ga", 0.75, 0.5, 0.1626], ["As", 0.125, 0.125, 0.122], ["As", 0.375, 0.375, 0.122], ["As", 0.125, 0.625, 0.122], ["As", 0.375, 0.875, 0.122], ["As", 0.625, 0.125, 0.122], ["As", 0.875, 0.375, 0.122], ["As", 0.625, 0.625, 0.122], ["As", 0.875, 0.875, 0.122], ["Ga", 0.9992, 0.9986, 0.0812], ["Ga", 0.2499, 0.2495, 0.082], ["Ga", 0.0019, 0.5065, 0.0798], ["Ga", 0.2497, 0.7494, 0.0806], ["Ga", 0.5064, 0.9938, 0.08], ["Ga", 0.7502, 0.2467, 0.0828], ["Ga", 0.4992, 0.5046, 0.0818], ["Ga", 0.7516, 0.7476, 0.0798], ["As", 0.132, 0.3801, 0.0405], ["As", 0.379, 0.1256, 0.042], ["As", 0.1191, 0.8687, 0.0407], ["As", 0.3694, 0.6191, 0.0383], ["As", 0.6293, 0.3771, 0.0445], ["As", 0.8693, 0.1216, 0.0423], ["As", 0.6345, 0.8736, 0.0371], ["As", 0.8811, 0.6314, 0.0372], ["Ga", 0.9887, 0.2599, 0.0065], ["Ga", 0.2256, 0.0207, 0.0076], ["Ga", 0.9875, 0.7732, 0.9913], ["Ga", 0.3155, 0.4293, 0.0039], ["Ga", 0.4836, 0.277, 0.0053], ["Ga", 0.7766, 0.9895, 0.9938], ["Ga", 0.5128, 0.7304, 0.0015], ["Ga", 0.7804, 0.4673, 0.0046], ["B", 0.0013, 0.1917, 0.8504], ["B", 0.7493, 0.107, 0.6715], ["B", 0.4177, 0.3715, 0.838], ["B", 0.2198, 0.1727, 0.5609], ["N", 0.4806, 0.2184, 0.5748], ["B", 0.1491, 0.8655, 0.4676], ["N", 0.0221, 0.7637, 0.601], ["B", 0.9943, 0.8649, 0.788], ["Si", 0.7921, 0.1323, 0.8205], ["B", 0.3472, 0.9133, 0.939], ["N", 0.0823, 0.7758, 0.7019], ["O", 0.2159, 0.7897, 0.6298], ["B", 0.6817, 0.0819, 0.4483], ["O", 0.0831, 0.6834, 0.9581], ["B", 0.8742, 0.5459, 0.5351], ["N", 0.0234, 0.4404, 0.7916], ["B", 0.4779, 0.7387, 0.4395], ["N", 0.6433, 0.5024, 0.7746], ["O", 0.8188, 0.6471, 0.5216], ["B", 0.41, 0.141, 0.5992], ["B", 0.7232, 0.48, 0.6934], ["N", 0.434, 0.2449, 0.8287], ["B", 0.7059, 0.281, 0.707], ["O", 0.0736, 0.288, 0.8434], ["B", 0.3129, 0.9246, 0.5129], ["O", 0.4967, 0.4509, 0.8237], ["N", 0.4729, 0.1985, 0.4934], ["N", 0.0874, 0.3747, 0.5662], ["N", 0.0199, 0.3751, 0.723], ["B", 0.0856, 0.2633, 0.7339], ["O", 0.7517, 0.5556, 0.4638], ["N", 0.5614, 0.656, 0.8166], ["B", 0.4212, 0.4394, 0.4803], ["N", 0.6465, 0.394, 0.7104], ["O", 0.6451, 0.9147, 0.7353], ["B", 0.6137, 0.4012, 0.7507], ["N", 0.0277, 0.0674, 0.8508], ["B", 0.224, 0.2617, 0.6794], ["N", 0.7576, 0.7795, 0.6919], ["N", 0.5746, 0.661, 0.957], ["O", 0.8801, 0.4455, 0.5127], ["N", 0.6751, 0.0597, 0.9584], ["N", 0.6917, 0.2845, 0.5985], ["O", 0.5643, 0.8632, 0.7969], ["O", 0.7117, 0.9968, 0.6648], ["O", 0.2697, 0.9757, 0.9595], ["B", 0.1517, 0.7612, 0.5979], ["B", 0.3835, 0.0945, 0.6644], ["N", 0.912, 0.9103, 0.9726], ["O", 0.5237, 0.4632, 0.9339], ["O", 0.8432, 0.6526, 0.6411], ["N", 0.2895, 0.1142, 0.5901], ["B", 0.1063, 0.128, 0.9495], ["O", 0.3232, 0.0423, 0.5021], ["Si", 0.184, 0.5042, 0.6494], ["O", 0.2995, 0.1717, 0.881], ["B", 0.0244, 0.471, 0.5858], ["N", 0.0934, 0.235, 0.7772], ["N", 0.0953, 0.1538, 0.5607], ["O", 0.5344, 0.0677, 0.7735], ["B", 0.8431, 0.3434, 0.8606], ["O", 0.6659, 0.1916, 0.8189], ["N", 0.6786, 0.7162, 0.7591], ["O", 0.0258, 0.0585, 0.9313], ["N", 0.4672, 0.4146, 0.5206], ["B", 0.3293, 0.9603, 0.8646], ["N", 0.537, 0.254, 0.9548], ["O", 0.3999, 0.8174, 0.4194], ["O", 0.993, 0.9665, 0.5798], ["N", 0.9908, 0.8541, 0.8301], ["N", 0.4846, 0.3961, 0.4486], ["O", 0.2905, 0.5414, 0.6188], ["N", 0.1912, 0.6106, 0.6846], ["B", 0.565, 0.5311, 0.8056], ["B", 0.5062, 0.8347, 0.5055], ["N", 0.1427, 0.7606, 0.4427], ["B", 0.2795, 0.2355, 0.9129], ["B", 0.3799, 0.1547, 0.8516], ["O", 0.8445, 0.4608, 0.6921], ["N", 0.9983, 0.1428, 0.7244], ["Si", 0.2109, 0.7645, 0.6758], ["B", 0.8066, 0.2701, 0.5905], ["O", 0.1771, 0.2103, 0.9324], ["Si", 0.028, 0.099, 0.7713], ["O", 0.4795, 0.7487, 0.4783], ["B", 0.6919, 0.8062, 0.7294], ["O", 0.2514, 0.4952, 0.5444], ["O", 0.4371, 0.895, 0.7455], ["O", 0.9665, 0.5158, 0.9224], ["N", 0.7323, 0.5065, 0.9532], ["N", 0.1667, 0.6371, 0.5004], ["O", 0.4275, 0.8312, 0.9549], ["O", 0.1057, 0.132, 0.9896], ["Si", 0.5744, 0.2809, 0.4655], ["B", 0.8968, 0.3708, 0.7123], ["O", 0.1047, 0.9708, 0.4567], ["O", 0.5609, 0.0849, 0.9086], ["B", 0.9422, 0.665, 0.7607], ["B", 0.0676, 0.3229, 0.805], ["B", 0.3892, 0.9221, 0.712], ["N", 0.7505, 0.765, 0.4654], ["N", 0.7229, 0.9817, 0.459], ["B", 0.5458, 0.9405, 0.7633], ["B", 0.2014, 0.3777, 0.5509], ["N", 0.928, 0.5441, 0.5721], ["Si", 0.4207, 0.2733, 0.5326], ["B", 0.0318, 0.4694, 0.7502], ["Si", 0.7988, 0.4222, 0.4749], ["B", 0.958, 0.8728, 0.6027], ["O", 0.7931, 0.0037, 0.8419], ["O", 0.3272, 0.4216, 0.8598], ["B", 0.8793, 0.1817, 0.7436], ["B", 0.9499, 0.962, 0.9366], ["N", 0.8675, 0.3696, 0.435], ["B", 0.772, 0.6574, 0.4851], ["N", 0.2714, 0.1574, 0.66], ["B", 0.0572, 0.0625, 0.588], ["O", 0.3578, 0.9263, 0.9005], ["B", 0.1962, 0.7388, 0.5245], ["N", 0.9354, 0.943, 0.6978], ["B", 0.0972, 0.6499, 0.7106], ["N", 0.2207, 0.7177, 0.5657], ["B", 0.2957, 0.435, 0.8981], ["B", 0.9453, 0.0678, 0.6945], ["N", 0.9146, 0.2535, 0.583], ["Si", 0.8535, 0.4335, 0.9362], ["O", 0.0732, 0.5517, 0.4452], ["B", 0.2188, 0.1142, 0.6255], ["B", 0.2418, 0.5409, 0.5057], ["O", 0.4579, 0.1012, 0.6326], ["N", 0.4775, 0.7126, 0.885], ["O", 0.6179, 0.8755, 0.5088], ["B", 0.5156, 0.6873, 0.8515], ["B", 0.7016, 0.8753, 0.4786], ["O", 0.8707, 0.128, 0.6694], ["O", 0.2295, 0.9137, 0.8479], ["B", 0.9921, 0.8439, 0.7192], ["B", 0.1239, 0.6487, 0.4604], ["B", 0.7296, 0.6017, 0.7698], ["N", 0.0564, 0.5221, 0.6229], ["Si", 0.5302, 0.7673, 0.9251], ["O", 0.208, 0.3656, 0.6588], ["B", 0.6246, 0.9937, 0.9266], ["B", 0.0273, 0.26, 0.5681], ["Si", 0.1096, 0.9568, 0.8291], ["O", 0.6237, 0.8762, 0.9193], ["O", 0.8596, 0.8839, 0.6246], ["N", 0.82, 0.2772, 0.7264], ["B", 0.7637, 0.6716, 0.6708], ["N", 0.2077, 0.8534, 0.5062], ["N", 0.6472, 0.1893, 0.4339], ["N", 0.2709, 0.2767, 0.5413], ["O", 0.3958, 0.0377, 0.8436], ["N", 0.5536, 0.6569, 0.4197], ["O", 0.6723, 0.1928, 0.6832], ["O", 0.8171, 0.3612, 0.8982], ["O", 0.3143, 0.8417, 0.6937], ["O", 0.6865, 0.3414, 0.4883], ["O", 0.9071, 0.9163, 0.9027], ["B", 0.4722, 0.5102, 0.5445], ["N", 0.8927, 0.3624, 0.9781], ["B", 0.906, 0.4867, 0.8026], ["O", 0.1046, 0.0751, 0.6246], ["O", 0.1975, 0.2537, 0.7169], ["Si", 0.8165, 0.8983, 0.6686], ["B", 0.4746, 0.3498, 0.9347], ["Si", 0.9523, 0.6317, 0.6124], ["N", 0.2133, 0.5114, 0.9153], ["O", 0.6842, 0.5844, 0.6801], ["B", 0.5909, 0.2479, 0.5875], ["N", 0.0289, 0.5944, 0.7401], ["N", 0.8761, 0.2226, 0.8499], ["O", 0.557, 0.3017, 0.7641], ["Si", 0.5423, 0.1931, 0.7945], ["N", 0.4535, 0.6036, 0.5648], ["B", 0.5999, 0.7523, 0.7903], ["Si", 0.312, 0.6032, 0.5783], ["O", 0.4668, 0.0208, 0.4536], ["N", 0.8541, 0.5893, 0.7806], ["Si", 0.9171, 0.9548, 0.8582], ["B", 0.6111, 0.5392, 0.9472], ["B", 0.4219, 0.0853, 0.4823], ["O", 0.4137, 0.0274, 0.6942], ["N", 0.3536, 0.3388, 0.9225], ["N", 0.8717, 0.118, 0.7783], ["N", 0.9486, 0.7958, 0.7572], ["Si", 0.0945, 0.5698, 0.9312], ["N", 0.0847, 0.964, 0.7799], ["O", 0.3144, 0.4978, 0.4777], ["B", 0.5916, 0.1482, 0.9426], ["O", 0.4152, 0.8756, 0.5278], ["N", 0.8429, 0.4237, 0.8305]]}, "definitions": "The barrier for holes is the channel's valence edge less the insulator's, and that for electrons is the insulator's conduction edge less the channel's. By our own rule, the glass's valence edge passes over one filled level for every 20 anions, which in oxides usually puts it 0.2 to 0.7 eV under the highest, and with nitrogen can put it further. Its conduction edge passes over up to as many empty levels that are spread over fewer than ten atoms.", "notes_on_the_results": {"why_null": "Most of this design's stacks have no gap, so charge can cross their interfaces and pin the line-up. The mean barriers are left null, as are those of each stack with no gap."}, "run_times": ["r²SCAN and HSE06 on the channel's crystal in our DFT code (8 atoms): 46 s on 16 vCPUs (Intel Xeon).", "melt, quench and vibrations of the glass with PET-MAD, 6 runs (139 atoms): 1,446 to 3,220 s each on 4 vCPUs (AMD EPYC, Intel Xeon).", "r²SCAN relaxation of the glass in our DFT code, 6 runs (139 atoms): 175 to 737 s each on 16 vCPUs (AMD EPYC, Intel Xeon).", "levels of the glass in our DFT code, once with HSE06 and twice with dielectric-dependent PBE0, 6 runs (139 atoms): 303 to 923 s each on 16 vCPUs (AMD EPYC, Intel Xeon).", "melt and quench of the insulator on the channel with PET-MAD, 10 runs (280 atoms): 1,276 to 3,582 s each on 16 vCPUs (AMD EPYC).", "r²SCAN relaxation of the stack in our DFT code, 10 runs (280 atoms): 317 to 791 s each on 16 vCPUs (AMD EPYC, Intel Xeon)."]}